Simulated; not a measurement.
{"subject": "Diffusion of one Pd adatom on Re(0001)", "series": ["Adatoms on Re(0001), in which the adatom changes", "Pd adatoms on metals' close-packed faces, in which the substrate's metal changes"], "substrate": "The cell has Re₆₄ and one adatom, in 11.01 × 11.01 Å at 60°, and is 22.2 Å high. It was cut from the hcp crystal (a = 2.752 Å in r²SCAN+rVV10, and r²SCAN+rVV10's c/a of 1.618), with close-packed rows along x, and its lowest 32 atoms are held. The clean slab was relaxed in each semilocal method, also from one random shake, which found nothing lower by over 0.02 eV. No other reconstruction was tried, whatever the real face does.", "method": {"r²SCAN+rVV10": "Plane-wave PAW in the DFT code, with a cutoff of 450 eV (the middle of a smooth one), 3 × 3 k-points centred on Γ, Gaussian smearing of 0.15 eV extrapolated to zero, and a dipole correction. Sites and saddles were run without spin, unless a test of each found a lower magnetic state. Each site and saddle is converged to 0.03 eV/Å on DFT's own forces, and each saddle's DFT curvature along its path is negative or nearly zero, unless a doubt says otherwise. Forces had an SCF tolerance of 1e-6 eV an atom, which is looser than the default. Each energy had the default, and the program's search for lower electronic states.", "PBEsol": "Converged in the same way at its own lattice constant (-0.0%), with a cutoff of 420 eV. Its points began at r²SCAN+rVV10's, and it had no search of its own for other sites or paths.", "RPBE": "Converged in the same way at its own lattice constant (+1.2%), with a cutoff of 420 eV. Its points began at r²SCAN+rVV10's, and it had no search of its own for other sites or paths.", "search": "The learned potential PET-MAD-S v1.6.0, corrected to this case's 12 r²SCAN+rVV10 points, proposed the structures. From 6 unlike places it found 2 sites and traced 2 paths between sites, and 1 exchange with one surface atom, of which DFT followed the lowest if it came within about 0.6 eV of the hops. Every energy here is DFT's, but which sites a saddle joins, and the stability of each point in other directions, rest on that corrected potential. An exchange that DFT didn't follow can still end far below the adatom's lowest site.", "left_out": "The energies have no zero-point or thermal part, and no spin–orbit coupling. The cell is neutral, and the surface has no defects but those named."}, "known_errors": ["Against 87 measured barriers on flat faces, mostly of metals, r²SCAN+rVV10's median error is 26% (0.08 eV), more often too high than too low, which misses our mark of 20%. Between cases that share an adatom or a substrate and differ by over 0.1 eV, it has the right order in 169 of 186 pairs, with a mean error of 47% of the mean difference. The measurements have errors too, and those of different laboratories sometimes differ severalfold. On the 67 that all three have, the median errors are 25% in r²SCAN+rVV10, 26% in PBEsol and 19% in RPBE.", "Against 26 measured adsorption energies of metal atoms, nearly all on metals, r²SCAN+rVV10's median error is 26% (0.53 eV; always guessing the measured median gives 15%), and it binds too strongly in 21. That misses our mark of 10%.", "A harder search from other starts, begun on another potential, was made for 24 random cases of this sort. It changed none of 31 barriers by over 0.03 eV, and 2 more had a value in only one of the searches. Rearranged structures are only met by chance, and it met one over 0.1 eV below the usual search's lowest in 1 of those cases. In one its lowest site was 1.6 eV (20%) higher.", "In 15 random cases on flat metals, two more layers with a finer k-mesh and more vacuum changed barriers by a mean of 0.01 eV (2% of their mean size) and at most 0.03 eV, and adsorption energies by a mean of 0.04 eV (1% or less of their mean size) and at most 0.14 eV. In 1 case the larger cell gave no barrier. In one more the two cells' lowest sites were unlike structures, 2.8 eV apart.", "In 11 random cases on flat metals, a wider cell changed barriers by a mean of 0.01 eV (3% of their mean size) and at most 0.07 eV, and adsorption energies by a mean of 0.04 eV (1% of their mean size) and at most 0.11 eV. In one more the two cells' lowest sites were unlike structures, 1.1 eV apart."], "meanings": "An adsorption energy is from the clean slab and the free atom, and is negative where the atom binds. A barrier for hopping is the highest saddle on the lowest route that was found from the adatom's lowest site to a copy of it, less that site's energy. A structure counts as rearranged, and not as a site, if an atom of the slab has left its place, or if the adatom lies over 2 Å below where it would touch the slab from above (by covalent radii).", "energies_eV": {"barrier for hopping, in the easiest direction": {"r²SCAN+rVV10": 0.365, "PBEsol": 0.381, "RPBE": 0.316}, "adsorption energy": {"r²SCAN+rVV10": -4.394, "PBEsol": -4.403, "RPBE": -3.354}}, "agreement_between_methods": ["The barrier for hopping spans 0.065 eV among these 3 methods, or 18% of their mean size.", "The adsorption energy spans 1.049 eV among these 3 methods, or 26% of their mean size.", "They agree on the sign of each energy that more than one of them gives."], "rates_per_second": {"about": "At 25, 100, 250 and 400 °C, for crossing one copy of that saddle from the site that its barrier counts from, by transition-state theory with no tunnelling or recrossing. Every method takes r²SCAN+rVV10's prefactors, which treat the adatom alone, on a held slab, as a quantum harmonic oscillator. The prefactors haven't been checked against measurements, and an error of 0.1 eV in a barrier changes a rate 49-fold at 25 °C and 5.6-fold at 400 °C.", "hopping, in the easiest direction": {"prefactor": "2.7e12, 2.7e12, 2.7e12, 2.7e12 (from vibrations of 2.6, 2.6 and 5.4 THz at the site, and 2.6 and 5.3 THz across the saddle)", "r²SCAN+rVV10": "1.8e6, 3.2e7, 8.1e8, 4.9e9", "PBEsol": "9.8e5, 1.9e7, 5.7e8, 3.8e9", "RPBE": "1.2e7, 1.4e8, 2.4e9, 1.2e10", "fastest_over_slowest": "13, 7.5, 4.2, 3.1"}}, "routes_in_r²SCAN+rVV10": {"barrier for hopping, in the easiest direction": "Routes of this height span the whole plane. On the corrected potential one of them has 2 moves, of 1.6 and 1.6 Å, and advances by (1.4, -2.4) Å."}, "sites_and_saddles_in_r²SCAN+rVV10": {"lowest site": {"place": "an hcp hollow (above an atom of the second layer)", "nearest_neighbours_A": "3 Re at 2.58", "height_over_the_clean_slab's_outermost_atom_A": 2.03, "most_displaced_atom_of_the_slab": "Re, by 0.08 Å", "adatom's_Bader_charge_e": -0.32, "adatom's_Hirshfeld_moment_muB": 0.0, "change_in_the_work_function_eV": -0.3, "atoms_around_the_adatom_A": "Pd 0.00 0.00 0.00; Re -1.43 -0.83 -1.98; Re 1.43 -0.83 -1.98; Re 0.00 1.65 -1.98; Re 0.00 -3.18 -2.03; Re -2.76 1.59 -2.03; Re 2.76 1.59 -2.03; Re 0.00 0.00 -4.06"}, "saddle of the hop": {"energy_over_the_lowest_site_eV": 0.365, "place": "0.3 Å from a bridge", "nearest_neighbours_A": "2 Re at 2.55, 1 Re at 2.90", "height_over_the_clean_slab's_outermost_atom_A": 2.13, "most_displaced_atom_of_the_slab": "Re, by 0.08 Å", "adatom's_Bader_charge_e": -0.27, "adatom's_Hirshfeld_moment_muB": 0.0, "change_in_the_work_function_eV": -0.29, "adatom's_rough_share_of_the_motion_along_the_path": 0.96, "atoms_around_the_adatom_A": "Pd 0.00 0.00 0.00; Re -1.43 0.29 -2.09; Re 1.43 0.29 -2.09; Re 0.00 -2.05 -2.05; Re 0.00 2.68 -2.10; Re -2.76 -2.08 -2.13; Re 2.76 -2.08 -2.13"}, "other site 1": {"energy_over_the_lowest_site_eV": 0.33, "place": "an fcc hollow (above no atom of the second layer)", "nearest_neighbours_A": "3 Re at 2.62", "height_over_the_clean_slab's_outermost_atom_A": 2.14, "most_displaced_atom_of_the_slab": "Re, by 0.07 Å", "adatom's_Bader_charge_e": -0.27, "adatom's_Hirshfeld_moment_muB": 0.0, "change_in_the_work_function_eV": -0.3, "atoms_around_the_adatom_A": "Pd 0.00 0.00 0.00; Re 1.39 0.80 -2.08; Re -1.39 0.80 -2.08; Re 0.00 -1.60 -2.08; Re 0.00 3.18 -2.14; Re 2.75 -1.59 -2.14; Re -2.76 -1.59 -2.14"}}, "clean_surface": {"work_function_eV": {"r²SCAN+rVV10": 5.11, "PBEsol": 5.07, "RPBE": 4.8}, "top_layer's_d_band_centre_from_the_Fermi_level_eV": {"r²SCAN+rVV10": {"Re": -0.39}}}, "free_atom": {"moment_muB": {"r²SCAN+rVV10": 0.0, "PBEsol": 0.0, "RPBE": 0.0}}, "run_times": ["r²SCAN+rVV10 relaxation of a bulk metal in the DFT code (2 atoms): 15 s on 8 vCPUs (AMD EPYC).", "r²SCAN+rVV10 relaxation of a clean slab (64 atoms): 492 s on 16 vCPUs (AMD EPYC).", "search for sites and paths on the learned potential PET-MAD-S v1.6.0 (65 atoms): 223 s on 8 vCPUs (Intel Xeon).", "r²SCAN+rVV10 single points that steer the search in the DFT code, 3 runs (65 atoms): 17 to 19 s each on one H100.", "search for sites and paths on the learned potential PET-MAD-S v1.6.0, corrected to the DFT points so far, 2 runs (65 atoms): 155 to 193 s each on 8 vCPUs (Intel Xeon).", "r²SCAN+rVV10 points that settle a minimum, and its search for lower states, in the DFT code, 2 runs (65 atoms): 42 to 60 s each on one H100.", "r²SCAN+rVV10 points that settle a saddle, and its search for lower states, in the DFT code (65 atoms): 43 s on one H100.", "r²SCAN+rVV10 single point of a clean slab, with the search for lower states, in the DFT code (64 atoms): 367 s on 16 vCPUs (AMD EPYC).", "r²SCAN+rVV10 states of a free atom in the DFT code (1 atoms): 108 s on 8 vCPUs (AMD EPYC).", "r²SCAN+rVV10 single points for the adatom's vibrations in the DFT code, 2 runs (65 atoms): 21 to 25 s each on one H100.", "PBEsol relaxation of a bulk metal in the DFT code (2 atoms): 9 s on 8 vCPUs (AMD EPYC).", "PBEsol relaxation of a clean slab, 2 runs (64 atoms): 19 to 189 s each on 16 vCPUs (AMD EPYC).", "PBEsol single point of a clean slab, with the search for lower states, in the DFT code (64 atoms): 184 s on 16 vCPUs (AMD EPYC).", "PBEsol states of a free atom in the DFT code (1 atoms): 14 s on 8 vCPUs (AMD EPYC).", "PBEsol points that settle a minimum, and its search for lower states, in the DFT code (65 atoms): 32 s on one H100.", "PBEsol points that settle a saddle, and its search for lower states, in the DFT code (65 atoms): 35 s on one H100.", "RPBE relaxation of a bulk metal in the DFT code (2 atoms): 8 s on 8 vCPUs (AMD EPYC).", "RPBE relaxation of a clean slab, 2 runs (64 atoms): 14 to 177 s each on 16 vCPUs (AMD EPYC).", "RPBE single point of a clean slab, with the search for lower states, in the DFT code (64 atoms): 188 s on 16 vCPUs (AMD EPYC).", "RPBE states of a free atom in the DFT code (1 atoms): 18 s on 8 vCPUs (AMD EPYC).", "RPBE points that settle a minimum, and its search for lower states, in the DFT code (65 atoms): 41 s on one H100.", "RPBE points that settle a saddle, and its search for lower states, in the DFT code (65 atoms): 34 s on one H100."]}